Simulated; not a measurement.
{"formula": "Sr2Pt3ZnSi4", "space_group": "P-4m2", "property": "vacancy", "of": {"defect": "Pt vacancy", "site": ["Pt", "1a", 0, 0, 0], "charge": 0}, "method": {"name": "r²SCAN supercell, relaxed in a fixed cell", "program": "dft", "known_error": "In 25 pure metals the vacancy's energy was 0.3 eV from the measured one on average and up to 1.1 eV off; no alloy or metallic compound was checked, and of magnetic compounds only two oxides, whose O vacancies were 0.3 and 0.9 eV too high."}, "notes": ["It is in a supercell of 50 atoms that repeats every 9.6 Å.", "In the compound the chemical potential of Pt is at most its element's, and wherever it is lower, the vacancy costs less by as much.", "An element's sites are numbered in the order in which the structure lists them.", "The values leave out spin–orbit coupling."], "structure": {"cell": {"a": 4.281, "c": 10.04}, "sites": [["Sr", "2g", 0, 0.5, 0.251], ["Pt", "1a", 0, 0, 0], ["Pt", "2g", 0, 0.5, 0.6188], ["Zn", "1b", 0.5, 0.5, 0], ["Si", "1c", 0.5, 0.5, 0.5], ["Si", "1d", 0, 0, 0.5], ["Si", "2g", 0, 0.5, 0.8655]], "relaxed_in": "r²SCAN", "starting_structure": "a calculated one from the Alexandria database"}, "values": {"formation_energy_with_its_atom_put_in_its_element_eV": 2.05, "the_same_with_no_atom_moved_eV": 2.52, "element_as": "fcc Pt (space group Fm-3m)", "change_of_net_moment_muB": 0.0}, "ground_state": {"method": "r²SCAN", "program": "dft", "energy_above_hull_meV_per_atom": 9, "magnetic_order": "none"}, "notes_on_the_results": {"notes": ["Of the sites that DFT relaxed, the cheapest is Pt1.", "Relaxing moves the nearest atoms: 4 Si by 0.18 Å outwards; 4 Zn by 0.03 Å inwards.", "One Zn lies 6.8 Å away, about as far as the supercell reaches, yet its bond to one Pt, which is 4.3 Å from the defect, goes from 3.03 to 2.92 Å. So the distortion may be that of the defect and its copies together, and a lone one's may differ. A learned potential (PET-OMat) gave DFT its first guess, and found no other low minimum by pushing the atoms around this vacancy. A further site was relaxed only with that potential, which puts Pt2 higher, though it can misrank them."]}, "run_times": {"this_property": ["The learned potential PET-OMat, relaxations of a supercell with a vacancy (49 atoms, 2 defect positions): 38 s on 16 vCPUs (AMD EPYC).", "r²SCAN relaxation in a fixed cell, 2 runs (18 k-points, 5 steps): 39 s (49 atoms) and 41 s (50 atoms) on 16 vCPUs (AMD EPYC).", "r²SCAN single point, 4 runs (49 atoms): from 23 s (18 k-points) to 3.4 min (180 k-points) on 16 vCPUs (AMD EPYC), summing to 5.8 min.", "r²SCAN single point, 2 runs (10 atoms): 15 s (90 k-points) and 1.9 min (900 k-points) on 4 vCPUs (AMD EPYC).", "Together these used 2.2 vCPU-hours.", "Its runs, timed or not, include those on the perfect crystal, but not any shared ones behind its element's energy."]}}